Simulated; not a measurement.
{"formula": "LaOBr", "space_group": "P4/nmm", "property": "large polarons", "method": {"name": "r²SCAN, by Fröhlich's model and Feynman's solution of it, from the band masses, the Born charges and the vibrations at Γ", "program": "dft", "known_error": "In our tests on six simple semiconductors and halides, the electrons' coupling lay within 20% of the value that follows from measurements in five (listed by Devreese, arXiv:cond-mat/0004497) and was half of it in CuCl (whose measured phonon we took from memory), and holes, edges of d or f bands and compounds of Pb, Bi or Po weren't tested."}, "notes": ["Spin–orbit coupling is left out. Where an edge is made of the levels of Br, other than s levels, it can change that carrier's mass severalfold, and the other values change with the mass.", "Masses are in electron masses, at the polar phonons' energy from each band edge, and α is the Fröhlich coupling. The model leaves out short-range forces, which can trap a carrier whatever its α.", "The remaining notes are on the crystal's structure and ground state.", "The gap in r²SCAN is typically 20 to 30% too narrow, by our tests."], "structure": {"origin_choice": 2, "cell": {"a": 4.142, "c": 7.647}, "sites": [["La", "2c", 0.25, 0.25, 0.1572], ["O", "2a", 0.75, 0.25, 0], ["Br", "2c", 0.25, 0.25, 0.6427]], "relaxed_in": "r²SCAN", "starting_structure": "a measured one from the Crystallography Open Database"}, "values": {"electron_frohlich_coupling": 2.95, "electron_polaron_binding_meV": 121, "electron_polaron_mass_m_e": 1.6, "hole_frohlich_coupling": 3.45, "hole_polaron_binding_meV": 144, "hole_polaron_mass_m_e": 3.3, "mean_longitudinal_polar_phonon_meV": 40}, "ground_state": {"method": "r²SCAN", "program": "dft", "energy_above_hull_meV_per_atom": 0, "magnetic_order": "none"}, "notes_on_the_results": {"notes": ["ε∞ is 4.30 and ε₀ is 14.6, and 1/ε∞ − 1/ε₀, as a mean over directions, is 0.163. The longitudinal polar modes that screen most lie between 14 and 64 meV. One mean stands for them only roughly.", "Electrons, at Γ: the conductivity mass is 0.85, and α uses ⟨√m⟩² = 0.87. Summed over the polar modes, α is 2.95, and with a mean phonon of 39 meV the length √(ħ/2mω) is 10.5 Å. The polaron is bound by 121 meV, and its mass is 1.6.", "Holes, at Γ: the conductivity mass is 1.4, and α uses ⟨√m⟩² = 1.2, over 2 bands. Summed over the polar modes, α is 3.45, and with a mean phonon of 40 meV the length √(ħ/2mω) is 8.9 Å. The polaron is bound by 144 meV, and its mass is 3.3. The bands' mixing, which is left out, would make the polaron heavier. By direction and band, the masses run from about 0.38 to 2.6 or more, so one mass stands for them only roughly.", "Each band within 0.12 eV of an edge is calculated out to 0.4 Å⁻¹ from it, and interpolated smoothly between the calculated directions. The conductivity mass is from the carriers' mean squared speed in those bands, by Boltzmann's weights. Their kT is set to two fifths of the phonons' energy, so that a parabolic band's current would be carried at that energy.", "For the coupling and the range of masses, a band is taken as a parabola in each direction, which understates α and the polaron's mass where it flattens further out. Where it doesn't reach the phonons' energy, the parabola is fitted where it comes nearest to that, and is rough. In the coupling, a split-off band counts by its Boltzmann factor at 300 K, or is left out if it's over 0.04 eV away and flat in some direction. A polaron's mass is the conductivity mass times the factor that Feynman's whole solution gives for the ellipsoid that best fits its band."]}, "run_times": {"this_property": ["r²SCAN DFPT Γ-point phonons, permittivity and Born charges with their ground state (6 atoms, 64 k-points, further k-points of its own for the field's response): 28 s on 4 vCPUs (Intel Xeon).", "r²SCAN single point with band energies (6 atoms, 64 k-points, bands at 49 k-points): 7 s on 4 vCPUs (AMD EPYC).", "Together these used 2.3 vCPU-minutes."]}}